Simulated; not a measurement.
{"material": "amorphous Zr₅₄Hf₂₇Ti₁₉ oxide", "nominal_atomic_percent": {"Hf": 9.0, "O": 66.67, "Ti": 6.33, "Zr": 18.0}, "how_its_cells_were_made": "The learned potential PET-MAD-S 1.6 cooled 6 melts of about 100 atoms (starting temperature 4200 to 4500 K) at 92 to 98 K/ps, with its pressure corrected to DFT's, to 45% of their starting temperature, and then to 300 K in a few ps. VASP, in r²SCAN+rVV10 without spin, then relaxed each glass's atoms and volume at 0 K. Springs kept the hot anions from pairing. So fast a quench leaves more disorder than a real glass has, and the composition may really crystallise or unmix.", "cell": "Number 4 of 6. One cell's values scatter about the glass's.", "atoms_in_the_cell": {"Hf": 9, "O": 66, "Ti": 6, "Zr": 18}, "structure": {"method": "A learned potential's quench, last relaxed in r²SCAN+rVV10 by our DFT code.", "cubic_cell_side_angstrom": 10.65, "positions_angstrom": {"Hf": [[0.48, 6.78, 0.01], [7.64, 7.27, 10.22], [2.61, 4.69, 6.15], [9.92, 1.23, 3.44], [0.82, 3.83, 8.67], [3.05, 4.63, 1.02], [9.85, 6.41, 7.07], [8.74, 4.16, 10.11], [5.13, 6.97, 5.84]], "O": [[7.15, 8.5, 1.2], [3.38, 7.98, 5.86], [10.12, 3.15, 4.37], [2.6, 10.33, 6.0], [6.84, 0.45, 7.14], [1.6, 5.17, 10.19], [8.57, 10.16, 3.92], [6.45, 4.1, 4.16], [1.87, 1.85, 9.21], [1.04, 10.34, 7.93], [10.48, 3.04, 10.37], [9.58, 8.4, 0.11], [3.11, 0.22, 3.38], [8.3, 0.48, 1.6], [0.13, 10.12, 2.54], [7.85, 2.6, 9.11], [4.17, 4.51, 9.98], [9.7, 4.87, 8.47], [6.64, 5.99, 1.48], [2.53, 0.4, 0.96], [3.59, 8.26, 3.33], [9.28, 7.73, 3.26], [0.09, 0.48, 5.11], [8.83, 5.37, 5.65], [3.82, 5.71, 4.58], [6.42, 6.87, 7.33], [6.37, 6.85, 4.12], [6.86, 9.01, 9.14], [5.33, 0.89, 9.86], [5.47, 7.19, 10.11], [7.63, 3.21, 0.94], [0.21, 0.1, 10.54], [9.3, 5.94, 0.33], [4.15, 8.99, 1.0], [3.93, 1.32, 7.44], [8.6, 7.85, 5.72], [1.5, 7.62, 1.46], [0.4, 7.95, 6.44], [0.69, 2.2, 2.29], [2.6, 3.44, 7.72], [1.37, 5.02, 2.21], [1.07, 5.43, 7.26], [5.78, 9.37, 3.3], [5.36, 0.96, 4.72], [4.07, 5.77, 7.18], [3.87, 6.15, 2.02], [5.73, 8.95, 5.93], [10.57, 2.29, 7.49], [3.68, 8.89, 8.56], [8.87, 7.64, 8.42], [9.19, 10.04, 7.13], [4.35, 3.39, 5.52], [0.91, 7.9, 9.07], [5.12, 3.7, 2.07], [8.59, 0.31, 9.44], [1.29, 5.31, 4.65], [7.71, 2.78, 6.27], [8.45, 5.0, 3.23], [1.82, 2.87, 5.31], [7.25, 5.38, 9.47], [3.05, 2.67, 0.54], [5.45, 3.41, 8.08], [1.21, 8.35, 3.97], [3.04, 3.31, 3.09], [8.04, 2.11, 3.65], [5.76, 1.1, 1.74]], "Ti": [[4.63, 4.15, 3.92], [1.07, 1.57, 0.26], [1.15, 3.63, 3.64], [6.91, 4.41, 2.19], [8.35, 3.66, 4.75], [8.2, 6.61, 4.23]], "Zr": [[8.66, 1.43, 7.61], [4.97, 9.32, 9.87], [2.16, 9.48, 2.17], [4.13, 9.72, 4.78], [3.84, 1.61, 2.09], [5.34, 7.7, 2.09], [5.62, 2.02, 6.54], [10.13, 9.54, 9.0], [9.03, 9.23, 1.85], [3.96, 2.48, 9.18], [6.79, 0.43, 3.36], [1.77, 1.38, 6.84], [7.36, 8.95, 7.17], [2.14, 8.72, 7.32], [7.24, 1.32, 10.64], [10.22, 9.12, 4.91], [2.17, 6.66, 3.37], [5.38, 5.53, 8.74]]}}, "density": {"method": "The volume that VASP's r²SCAN+rVV10 gave after the learned potential's quench.", "known_error": "It was 4% from the measured density (root mean square) in 45 oxide glasses and dense films.", "g_per_cm3": 6.31}, "thermal_conductivity": {"method": "Calculated by the harmonic theory of Allen and Feldman, in r²SCAN+rVV10 without spin, by our plane-wave PAW DFT code. That relaxed the cell's atoms again at its volume, to 0.003 eV/Å, and found its force constants by perturbation theory, at 500 eV and Γ. They were interpolated to 4×4×4 wavevectors, with the long-ranged forces of the Born charges. A mode's diffusivity sums its couplings to the others by the heat flux, and we gave that sum's delta function a Gaussian's standard deviation of 1.2 meV, which is four spacings of the lower half of the modes. The modes have Bose–Einstein statistics, and the structure is frozen at every temperature. Anharmonicity, the long free paths of sound waves, any electrons' heat and a film's interfaces are left out.", "known_error": "It usually reads low, and it failed its check on films. For about 55 bulk oxide glasses at room temperature, it gave a median 0.8 of the measured value, and 0.65 to 1.1 for eight in ten. About a quarter of those were measured as diffusivities, which we multiplied by our own heat capacities. For 19 oxide and nitride films the median was 0.8 too, but that range was 0.5 to 1.6, and it predicted the changes between one laboratory's films no better than assuming none. In–Zn and In–Ga–Zn oxides read 0.45 to 0.75, and no oxide of Hf or Zr could be checked. Other temperatures are nearly unchecked, and the cold values can be much lower still, as Si₃N₄'s was at 100 K.", "at_300_k_w_per_m_k": 0.996, "along_x_y_and_z_at_300_k_w_per_m_k": [1.01, 0.993, 0.979], "by_temperature_w_per_m_k": {"100 K": 0.454, "150 K": 0.659, "200 K": 0.811, "250 K": 0.919, "300 K": 0.996, "400 K": 1.09, "500 K": 1.14, "600 K": 1.17}}, "dielectric_response": {"method": "Perturbation theory in r²SCAN+rVV10 by our DFT code, on a shifted 2×2×2 mesh, with the ions' part from the harmonic modes at Γ. One soft mode can dominate that part in a cell.", "known_error": "These weren't themselves checked against measurements. In 356 oxide cells both constants were a median 2% above those of a method in VASP, whose static constant erred by about 25% against measured oxides. That one was 1.6 to 1.8 times too high for five of nine films with much La or Zr, and only 0.4 to 0.6 of the four highest measured constants, those of Nb₂O₅, SrTa₂O₆, LaLuO₃ and a bismuth borate.", "electronic_dielectric_constant": 4.79, "static_dielectric_constant": 22.1, "mean_born_charges_e": {"Hf": 5.0, "O": -2.58, "Ti": 4.96, "Zr": 5.31}}, "run_times": ["r²SCAN+rVV10 relaxation, perturbation theory with a field and Allen–Feldman sums in our DFT code (99 atoms): 588 s on 16 vCPUs (AMD EPYC)."]}